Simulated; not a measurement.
{"step": "SiHBr* → SiBr* + H*", "face": "Mo(111)", "about": "Part of a network of reactions for the thermal atomic layer deposition of Mo on itself. The slab was cut from the crystal at rev-vdW-DF2's lattice (a = 3.149 Å), and is 9.7 Å thick, with its lowest 50% of atoms held. In rev-vdW-DF2 its surface energy is 8% above that of the lowest face that was tried, (110). In rev-vdW-DF2's tests of this slab with Cl, CO and an adatom, a finer k-mesh than the energies' moved an energy of adsorption by up to 0.03 eV (1.5%), a wider cell (where the site was the same) by 0.010 eV (0.6%), and more held layers by 0.06 eV (3.7%), where the percentages are of those energies' mean size.", "method": "Plane-wave PAW DFT in our DFT code. rev-vdW-DF2 made the structures and vibrations, from starts that learned potentials proposed, and r²SCAN+rVV10, optB88-vdW and RPBE are single points on those structures. optB88-vdW is close kin to rev-vdW-DF2, so their agreement shows little, and RPBE has no dispersion, so it binds large fragments too weakly. A star marks what is adsorbed. Each fragment is alone in its cell on a clean face, where a film that grows is crowded and rough. Energies are electronic, with no zero-point energy unless they say so. The slab is Mo84, with its lowest 42 atoms held, in a cell of 1.20 nm² by 25 Å, with a dipole correction. Its k-mesh is 2×2 shifted for structures and 3×3 shifted for energies, which are extrapolated from a Gaussian smearing of 0.2 eV. Each energy had a search for lower electronic states. rev-vdW-DF2's also tested for a magnet, and the other methods have spin only where it found one. Wavenumbers are with the slab held still, so by the reduced mass the stretch of a bond to one of its atoms is too low, by up to about half where that atom is much the lighter. Reactants and products are each at their lowest found, and apart, from runs that aren't among those timed here. Atoms count as bonded within 1.22 times the sum of their covalent radii plus 0.1 Å, and hollows of different stacking aren't told apart.", "search": "The learned potential PET-MAD began 18 scans and 40 guesses with the bonds half made, and refined the lowest, which it also tried at 24 other places. Another learned potential climbed from 32 copies of the lowest tops. DFT tried 2 of the lowest paths, and a lower one may exist. Moves between sites and conformers are taken to be faster than the step. One calculator jumped between all these structures, which is the likely cause of any warning on its trajectory's energy.", "known_errors": ["Against 15 barriers of small molecules on Ru, Rh, Ir and NiAl, derived from measurements (three are those of functionals that match molecular beams, one of them RPBE), the mean absolute error was 0.41 eV (46% of the mean size) in rev-vdW-DF2, 0.50 (55%) in r²SCAN+rVV10, 0.35 (39%) in optB88-vdW and 0.16 (18%) in RPBE. On average rev-vdW-DF2 put the 7 from the gas 0.56 eV (77%) too low, the 5 splittings on the surface 0.29 eV (31%) too low and the 3 recombinations 0.28 eV (22%) too high. In rev-vdW-DF2, 29 differences between them of over 0.2 eV (0.87 on average) were 58% off, and 86% had the right sign. So rev-vdW-DF2 missed our pass mark (0.2 eV and 25%, with differences under 50% off and 85% right in sign). RPBE met it. Trends between faces are barely tested. No measured case had a halogen, a precursor or a large ligand, or was on Mo or a silicide.", "A random 162 steps were searched again on PET-MAD alone, about three times as hard and from another seed. In rev-vdW-DF2 its top was over 0.1 eV lower (about 14% of a typical barrier) in 24, and that much higher in 11. Only 10 of the lower ones were converged saddles that lead to the products, and those were at most 0.5 eV lower.", "As a test of the program alone, VASP made r²SCAN+rVV10 single points on the same structures for 1099 steps of smaller fragments without spin. Its barriers differed from our DFT code's by a mean 0.004 eV (0.6% of their mean size), and by at most 0.03."], "outcome": "On the lowest proposed path DFT found no saddle, and its start relaxed straight to the products. The top is no stationary point: DFT relaxed it with its reacting coordinates held where PET-MAD's path was highest, and with springs on any other bond within the adsorbate that was about to part.", "in_rev-vdW-DF2": {"apart": {"H*": "H to 2 Mo"}, "along_the_path": {"top": {"eV_against_the_top_on_the_structures_mesh": 0.0, "parting_Si1–H2_Å": 1.67, "bonded": "Si to 2 Mo; H to 2 Mo; Br to 1 Mo"}, "after": {"eV_against_the_top_on_the_structures_mesh": -2.1, "parting_Si1–H2_Å": 3.57, "bonded": "Si to 7 Mo; H to 3 Mo; Br to 1 Mo"}}, "at_the_top": {"bonds_to_the_slab_Å": {"Si1–Mo(s)": [2.51, 2.56], "H2–Mo(s)": [2.01, 2.1], "Br3–Mo(s)": [2.61]}, "own_bonds_Å": {"Si1–H2": 1.67, "Si1–Br3": 2.5}, "bader_charge_e": -0.62, "bader_charges_e": {"Si1": 0.48, "H2": -0.56, "Br3": -0.54}, "work_function_eV": {"clean": 4.27, "with_it": 4.42}, "d_band_centre_of_the_bonded_atoms_when_clean_eV": -0.12, "largest_move_of_a_slab_atom_Å": 0.13, "wavenumbers_cm-1": "36i 32 77 145 218 279 477 780 1318", "structure_Å": "Si1 0.00 0.00 1.70; H2 -1.28 0.91 1.14; Br3 1.15 1.99 2.67; Mo(s) -0.50 0.59 -0.69; Mo(s) 0.39 -1.94 0.08; Mo(s) -3.06 1.07 0.02; Mo(s) 1.21 2.53 0.12"}}, "notes": ["SiHBr* has no energy, as it relaxed to SiH* + Br*.", "SiBr* has no energy, as it relaxed to Br* + Si*.", "Past the top further bonds part, to give Br* + H* + Si*, so the path doesn't end at the equation's products, and any backward rate follows only from detailed balance."], "run_times": ["a search for a fragment's poses with the learned potential PET-MAD (87 atoms): 325 s on 16 vCPUs (Intel Xeon).", "a search for a step's saddles with the learned potential PET-MAD (87 atoms): 1,589 s on 16 vCPUs (Intel Xeon).", "rev-vdW-DF2 search for a saddle and its ends in our DFT code, with the learned potential PET-MAD choosing the steps (87 atoms): 2,089 s on 16 vCPUs (AMD EPYC).", "rev-vdW-DF2 relaxation of a slab in our DFT code (84 atoms): 71 s on 16 vCPUs (Intel Xeon).", "rev-vdW-DF2 single point on a slab in our DFT code, with a search for lower electronic states, 3 runs (84 to 87 atoms): 55 to 929 s each on 16 vCPUs (AMD EPYC, Intel Xeon).", "r²SCAN+rVV10 single point on a slab in our DFT code, with a search for lower electronic states, 2 runs (84 to 87 atoms): 183 to 210 s each on 16 vCPUs (AMD EPYC).", "optB88-vdW single point on a slab in our DFT code, with a search for lower electronic states, 2 runs (84 to 87 atoms): 75 to 81 s each on 16 vCPUs (AMD EPYC, Intel Xeon).", "RPBE single point on a slab in our DFT code, with a search for lower electronic states, 2 runs (84 to 87 atoms): 117 to 168 s each on 16 vCPUs (Intel Xeon).", "searches for saddles and their ends with a learned potential, and not DFT (87 atoms): 36 s on one shared H100.", "rev-vdW-DF2 force constants of an adsorbate by finite differences in our DFT code (87 atoms): 372 s on 16 vCPUs (AMD EPYC)."]}